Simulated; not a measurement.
{"series": "Si in conducting nitrides, on a metal's site", "what_changes": "the host", "about": "These values are gathered from the members' own records, and the series may have further members that aren't given here. A pair of members is compared in the methods that have both. The methods disagree on it if two put it in opposite orders, each by more than any stated margin, and it's otherwise too close to tell if one is within that margin. Signs are counted likewise. A percentage is null where the mean size is within the margin. Agreement between methods doesn't show that they're right.", "quantities": [{"quantity": "the solution energy from the guest's element, with the replaced atom going to its own pure element, in eV", "methods_and_checks": ["Calculated in the DFT code at 0 K, at r²SCAN's structures, which began from a learned potential's search. The other methods are single points. These solution energies haven't been checked against measurements."], "members": [{"member": "TiN (Ti site)", "r²SCAN": 3.95, "PBEsol": 3.47, "RPBE": 3.55, "optB86b-vdW": 3.68}, {"member": "Ti₂AlN (Al site)", "r²SCAN": -0.08, "PBEsol": -0.32, "RPBE": -0.1, "optB86b-vdW": -0.2}, {"member": "Ti₂AlN (Ti site)", "r²SCAN": 3.9, "PBEsol": 3.48, "RPBE": 3.62, "optB86b-vdW": 3.65}, {"member": "Ti₂N (Ti site)", "r²SCAN": 3.4, "PBEsol": 3.01, "RPBE": 3.05, "optB86b-vdW": 3.11}, {"member": "ordered TiAlN₂ (Al site)", "r²SCAN": 2.55, "PBEsol": 1.97, "RPBE": 2.24}, {"member": "ordered TiAlN₂ (Ti site)", "r²SCAN": 3.42, "PBEsol": 2.95, "RPBE": 3.12, "optB86b-vdW": 3.18}, {"member": "ordered Ti₂CN (Ti site)", "r²SCAN": 4.1, "PBEsol": 3.66, "RPBE": 3.76, "optB86b-vdW": 3.87}, {"member": "V₂N (V site)", "r²SCAN": 2.73, "PBEsol": 2.34, "RPBE": 2.47, "optB86b-vdW": 2.53}, {"member": "hexagonal VN (V site)", "r²SCAN": 4.03, "PBEsol": 3.55, "RPBE": 3.67, "optB86b-vdW": 3.78}, {"member": "ZrN (Zr site)", "r²SCAN": 5.16, "PBEsol": 4.61, "RPBE": 4.63, "optB86b-vdW": 4.81}, {"member": "Nb₂N (Nb site)", "r²SCAN": 2.81, "PBEsol": 2.51, "RPBE": 2.53, "optB86b-vdW": 2.64}, {"member": "Nb₄N₃ (Nb site)", "r²SCAN": 3.12, "PBEsol": 2.88, "RPBE": 2.9, "optB86b-vdW": 2.98}, {"member": "hexagonal NbN (Nb site)", "r²SCAN": 4.48, "PBEsol": 3.87, "RPBE": 3.88, "optB86b-vdW": 4.07}, {"member": "orthorhombic MoN (Mo site)", "note": "Its own record lists a doubt.", "r²SCAN": 1.91, "PBEsol": 1.59, "RPBE": 1.7, "optB86b-vdW": 1.77}, {"member": "tetragonal Mo₂N (Mo site)", "note": "Its own record lists a doubt.", "r²SCAN": 0.55, "PBEsol": 0.45, "RPBE": 0.47, "optB86b-vdW": 0.55}, {"member": "HfN (Hf site)", "r²SCAN": 5.04, "PBEsol": 4.51, "RPBE": 4.5, "optB86b-vdW": 4.69}, {"member": "Ta₂N (Ta site)", "r²SCAN": 3.14, "PBEsol": 2.78, "RPBE": 2.8, "optB86b-vdW": 2.92}, {"member": "Ta₄N₅ (Ta site)", "r²SCAN": 2.66, "PBEsol": 2.61, "RPBE": 2.63, "optB86b-vdW": 2.72}, {"member": "Ta₅N₆ (Ta site)", "note": "Its own record lists a doubt.", "r²SCAN": 1.98, "PBEsol": 1.78, "RPBE": 1.86, "optB86b-vdW": 1.93}, {"member": "ordered Ta₄N₃ (Ta site)", "note": "Its own record lists a doubt.", "r²SCAN": 2.32, "PBEsol": 2.5, "RPBE": 2.04, "optB86b-vdW": 2.4}, {"member": "ordered TiTaN₂ (Ta site)", "r²SCAN": 2.08, "PBEsol": 2.05, "RPBE": 2.04, "optB86b-vdW": 2.15}, {"member": "ordered TiTaN₂ (Ti site)", "r²SCAN": 3.62, "PBEsol": 3.45, "RPBE": 3.38, "optB86b-vdW": 3.58}, {"member": "ε-TaN (Ta site)", "note": "Its own record lists a doubt.", "r²SCAN": 2.92, "PBEsol": 2.54, "RPBE": 2.63, "optB86b-vdW": 2.65}, {"member": "θ-TaN (Ta site)", "r²SCAN": 4.32, "PBEsol": 3.75, "RPBE": 3.72, "optB86b-vdW": 3.94}, {"member": "NbO-type WN (W site)", "r²SCAN": 2.49, "PBEsol": 2.15, "RPBE": 2.4, "optB86b-vdW": 2.34}, {"member": "tetragonal W₂N (W site)", "note": "Its own record lists a doubt.", "r²SCAN": 0.44, "PBEsol": 0.12, "RPBE": 0.1, "optB86b-vdW": 0.27}]}, {"quantity": "the migration barrier of the guest and a vacancy as a pair, along the easiest direction, in eV"}, {"quantity": "the activation energy at a fixed concentration of vacancies, in eV"}, {"quantity": "the binding energy of the lowest pair of the guest and a vacancy, positive where they attract, in eV"}]}